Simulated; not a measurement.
{"formula": "Cr2CoNi", "space_group": "Pmmm", "property": "relaxed structure and formation energy", "method": {"name": "r²SCAN", "program": "dft", "known_error": "On magnetic metals in our tests, it missed measured formation enthalpies by 0.08 eV per atom and volumes by 2% on average. Its competing phases and elements may have used any of our builds. Put on one zero, their energies agreed within 0.13 meV per atom in nine of ten, but about one magnetic run in fifty ended in another state."}, "notes": ["A learned potential took the relaxation's first steps, and DFT finished it. No distortion of lower symmetry was looked for, except any that an order of spins or orbitals brings, so the crystal may be unstable against one.", "The hull is built from a list of measured and predicted phases of these elements, in the same method. Most of those were relaxed by a learned potential and then loosely by DFT, which in a few left the potential's cell as it was.", "In our tests the cohesive energies of 22 transition metals missed by 0.4 eV per atom on average, and a compound carries its elements' errors in proportion.", "The states at the Fermi level are averaged over about 0.1 eV.", "The formation energy is relative to antiferromagnetic bcc Cr, ferromagnetic fcc Co (lower in r²SCAN than its usual form) and ferromagnetic fcc Ni.", "Our list of phases has no other structure of this formula, so none was compared.", "r²SCAN puts the magnetic metals Cr, Fe and Co too low in energy beside many of their compounds, so one that has been made can seem unstable, most of all where that element is among its competing phases. In our tests, the formation energies of CoSb, Co₂P, Zr₂Co, HfCo₂, FeGe, FeSi and Cr₃Si lay about 0.1 to 0.2 eV per atom above measured ones, but those of Pt's alloys with Cr or Fe (CrPt₃, FePt, FePt₃ and Fe₃Pt) lay about as far below.", "r²SCAN can give a metal moments that are too large, or that the real one lacks, and can choose the wrong order."], "values": {"formation_energy_eV_per_atom": 0.13, "energy_above_hull_meV_per_atom": 142, "cohesive_energy_eV_per_atom": 3.96, "band_gap_eV": 0.0, "states_at_fermi_level_per_eV_per_atom": 1.0, "unenhanced_sommerfeld_coefficient_mJ_per_K2_per_mol_of_atoms": 2.35, "density_g_per_cm3": 8.04, "volume_Å3_per_atom": 11.45, "magnetic_order": "antiferromagnetic", "kind_of_order_is_decided_in_this_method": true, "net_moment_μB_per_formula_unit": 0.0, "dimensions_of_bonding": 3, "is_polar": false, "nearest_neighbours_Å": {"Cr–Cr": 2.47, "Co–Co": 2.5, "Ni–Ni": 2.5}, "neighbours": {"Cr": "4 Cr (1 at 2.47, 2 at 2.50 and 1 at 2.54 Å), 4 Co at 2.54 Å and 4 Ni at 2.55 Å [cuboctahedron]", "Co": "2 Co at 2.50 Å, 2 Ni at 2.50 Å and 8 Cr at 2.54 Å [cuboctahedron]", "Ni": "2 Ni at 2.50 Å, 2 Co at 2.50 Å and 8 Cr at 2.55 Å [cuboctahedron]"}, "lowest_mixture_of_other_formulas": [{"formula": "CoNi", "space_group": "Pmma", "share_of_atoms": 0.5, "formation_energy_eV_per_atom": -0.024, "structure_is_from": "our own calculations"}, {"formula": "Cr", "share_of_atoms": 0.5}], "energy_above_that_mixture_meV_per_atom": 142}, "structure": {"cell": {"a": 2.499, "b": 3.66, "c": 5.006}, "sites": [["Cr", "2q", 0, 0, 0.2465], ["Co", "1f", 0.5, 0.5, 0], ["Ni", "1h", 0.5, 0.5, 0.5]], "relaxed_in": "r²SCAN", "before_relaxation": {"source": "a calculated one from the Alexandria database", "space_group": "Pmmm", "cell": {"a": 2.455, "b": 3.644, "c": 4.912}, "sites": [["Cr", "2q", 0, 0, 0.2425], ["Co", "1f", 0.5, 0.5, 0], ["Ni", "1h", 0.5, 0.5, 0.5]]}}, "run_times": {"relaxation_and_ground_state": ["The learned potential PET-OMat, first guess at the structure, which DFT may not use (4 atoms): 8 s on 4 vCPUs (AMD EPYC).", "r²SCAN single point, 22 runs: from 9 s (4 atoms, 200 k-points, spin-polarised) to 89 s (8 atoms, 528 k-points, spin-polarised, light settings) on 4 vCPUs (Intel Xeon), summing to 11 min.", "r²SCAN single point, 12 runs (8 atoms, spin-polarised): from 14 s (512 k-points, light settings) to 30 s (480 k-points, light settings) on 16 vCPUs (Intel Xeon), summing to 3.8 min.", "r²SCAN relaxation, 11 runs (spin-polarised): from 12 s (4 atoms, 864 k-points, 6 steps) to 96 s (8 atoms, 432 k-points, 16 steps) on 16 vCPUs (Intel Xeon), summing to 6.9 min.", "r²SCAN single point, 7 runs (4 atoms, spin-polarised, light settings): from 3.1 min to 5.7 min (both of those: 960 k-points) on 4 vCPUs (Intel Xeon), summing to 30 min.", "r²SCAN single point with band energies (8 atoms, 882 k-points, bands at 390 k-points, spin-polarised): 25 s on 16 vCPUs (Intel Xeon).", "Together these used 5.7 vCPU-hours."]}}